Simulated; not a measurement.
{"material": "amorphous Zn₀.₆Ho₀.₄O₁.₂ on monolayer MoSe₂", "family": "amorphous insulators on monolayer channels", "design": {"channel": "MoSe2", "host": "Zn", "guest": "Ho", "share": 0.4, "nitrogen": 0}, "what": "one periodic stack of amorphous Zn₀.₆Ho₀.₄O₁.₂ and monolayer MoSe₂, with two interfaces", "formula": "Ho26Mo12Zn39H8O82Se24", "method": "A stack is periodic, with one perfect trigonal prismatic sheet of 12 formula units between the two faces of a film of the insulator. The film was melted and quenched alone by the learned potential PET-MAD, with every mass set to 25 u, and four hydrogens on each face, which extra anions balance (two H₂O in an oxide). Restraints kept it within 21 Å, the anions apart, and each hydrogen on an anion near its face. That potential, with D3's dispersion, laid the sheet on the film and set the stack's height. Then r²SCAN+rVV10 relaxed its atoms for up to about eight steps at Γ, and r²SCAN at one other k-point lined up the sheet and the film's middle by the potentials at their atoms. The insulator's edges are medians over 6 cells of the glass alone, which PET-MAD quenched and r²SCAN relaxed. They are from PBE0 with 1/ε∞ of exact exchange, in one snapshot of PET-MAD's zero-point and 300 K vibrations. The sheet is cut from the 2H crystal, as r²SCAN+rVV10 relaxes that. Its edges are the free sheet's in HSE06, each moved as spin–orbit coupling moves r²SCAN's. The code is our DFT code, but for the crystal, the spin–orbit shifts and the glass's ε∞, which are VASP's.", "check_against_measurements": {"summary": "This method failed its check, against 20 barriers for holes by photoemission on MoS₂ and WS₂ of one or more layers. A change of insulator was 1.31 eV off (root mean square), where 0.5 was allowed and predicting no change gives 1.28. The values were 1.0 eV off, and the worst, one each of TiO₂ and ZnO, 2.5 eV. Three changes of channel on silica were 0.95 eV off, against 0.57. Six conduction edges by internal photoemission were from 0.4 eV too low to 1.4 eV too high. These figures are from before hydrogen was tethered to the anions in the melt. The channel's gap, which the barrier for electrons subtracts, is unchecked, as are the density, the permittivity and the bonds.", "properties": {}}, "known_limit": "Where our DFT code holds a lanthanide's 4f shell in the core, it uses pslibrary's PAW files with an added f projector. That projector was set by agreement with VASP, so a repeat in VASP isn't wholly independent.", "caveats": ["The barriers rest on the dipoles of the film's faces, which the potential and the assumed amount of hydrogen set, and the standard errors leave that out. The potential feels no long-range field, and nothing keeps a film unpolarised. So a stack's barriers are for the film's middle, between faces whose own can differ by 2 eV. An insulator that is grown on a sheet may meet it quite differently, and its screening of the sheet's gap isn't included.", "A stack has a gap if r²SCAN gives it over 0.3 eV at its one k-point. The others are averaged in, and the mean is unsound if they are the majority.", "The learned potential treated Ho as Y. DFT has Ho with its 4f shell in the core, so the edges leave out any 4f levels.", "By our own rule, a cell is partly crystallised if its cations' strongest Bragg peak is over half a perfect crystal's. Glassy ones have 0.15 to 0.4 of it, and some lie between.", "The hybrid's gaps of these glasses can miss those of real films by about 2 eV either way. Silica's is 9.9 eV against a measured 8.9 (Afanas'ev and Stesmans, 2000).", "The quick quench leaves defects in some films, such as molecules of water, or silicon with under four anions."], "this_stack": {"electron_barrier_ev": 1.67, "hole_barrier_ev": 0.68, "r2scan_gap_at_one_k_point_ev": 1.362}, "mean_of_all_stacks": {"electron_barrier_ev": 1.346, "hole_barrier_ev": 1.004, "percent_with_a_gap": 100.0}, "partly_crystallised": false, "strongest_bragg_peak_of_the_cations": 0.209, "closest_pair_across_without_hydrogen": {"atoms": "Se–O", "angstrom": 2.91}, "hydrogens_on_no_anion": 0, "oxygens_with_two_or_more_hydrogens": 0, "quench_ps": 15.6, "structure_from_learned_potential": {"lattice_angstrom": [[11.46, 0.0, 0.0], [-5.73, 9.924, 0.0], [0.0, 0.0, 26.204]], "sites_fractional": [["Mo", 0.1521, 0.6702, 0.0579], ["Se", 0.8207, 0.3411, 0.9953], ["Se", 0.816, 0.3318, 0.1189], ["Mo", 0.3188, 0.0029, 0.0572], ["Se", 0.9851, 0.6694, 0.9949], ["Se", 0.9867, 0.6721, 0.1215], ["Mo", 0.1499, 0.1675, 0.057], ["Se", 0.8179, 0.8345, 0.9944], ["Se", 0.8202, 0.839, 0.1216], ["Mo", 0.3185, 0.5036, 0.0584], ["Se", 0.9851, 0.1698, 0.9934], ["Se", 0.9841, 0.1682, 0.1201], ["Mo", 0.4856, 0.8367, 0.0573], ["Se", 0.1539, 0.504, 0.9943], ["Se", 0.151, 0.5038, 0.121], ["Mo", 0.4858, 0.3355, 0.0585], ["Se", 0.1515, 0.0018, 0.994], ["Se", 0.1519, 0.0029, 0.1204], ["Mo", 0.6536, 0.6716, 0.0592], ["Se", 0.3198, 0.3369, 0.9952], ["Se", 0.3153, 0.3333, 0.1202], ["Mo", 0.8185, 0.0022, 0.057], ["Se", 0.4865, 0.669, 0.9956], ["Se", 0.4856, 0.6717, 0.1214], ["Mo", 0.651, 0.1673, 0.056], ["Se", 0.3182, 0.8357, 0.9941], ["Se", 0.3199, 0.8375, 0.1203], ["Mo", 0.8203, 0.5053, 0.0592], ["Se", 0.4848, 0.1707, 0.9936], ["Se", 0.4874, 0.1679, 0.1201], ["Mo", 0.9851, 0.8366, 0.0578], ["Se", 0.6529, 0.5043, 0.9968], ["Se", 0.6527, 0.5029, 0.1221], ["Mo", 0.9867, 0.3364, 0.0573], ["Se", 0.6511, 0.0001, 0.9935], ["Se", 0.652, 0.0031, 0.12], ["Zn", 0.0892, 0.1555, 0.441], ["Zn", 0.0567, 0.834, 0.3964], ["Zn", 0.0318, 0.1873, 0.7482], ["Ho", 0.5198, 0.7757, 0.6592], ["O", 0.393, 0.3072, 0.6083], ["O", 0.6278, 0.093, 0.5159], ["O", 0.6416, 0.4577, 0.8781], ["Zn", 0.3165, 0.7666, 0.4244], ["Ho", 0.375, 0.3039, 0.5211], ["O", 0.2083, 0.9762, 0.6575], ["Ho", 0.0356, 0.4693, 0.7626], ["Zn", 0.3853, 0.553, 0.7393], ["O", 0.5799, 0.0745, 0.8079], ["O", 0.8683, 0.7922, 0.8339], ["Zn", 0.6304, 0.9888, 0.2689], ["O", 0.4212, 0.5862, 0.4239], ["Zn", 0.2699, 0.0339, 0.4476], ["Zn", 0.7049, 0.9903, 0.4926], ["O", 0.0373, 0.1537, 0.3702], ["Zn", 0.1952, 0.1391, 0.345], ["O", 0.0286, 0.2466, 0.4874], ["O", 0.8027, 0.7143, 0.2404], ["Zn", 0.5289, 0.8849, 0.8124], ["Ho", 0.0437, 0.6355, 0.4898], ["O", 0.1154, 0.5069, 0.5228], ["Ho", 0.972, 0.3407, 0.6446], ["Zn", 0.9298, 0.3368, 0.5161], ["Ho", 0.6984, 0.1845, 0.7395], ["Zn", 0.4779, 0.43, 0.8449], ["O", 0.4459, 0.7575, 0.5764], ["O", 0.8696, 0.288, 0.7995], ["O", 0.6433, 0.4908, 0.6802], ["O", 0.1938, 0.7972, 0.5665], ["O", 0.9341, 0.6451, 0.4199], ["O", 0.8564, 0.2232, 0.5777], ["O", 0.7878, 0.1351, 0.2364], ["Zn", 0.6633, 0.117, 0.5906], ["Ho", 0.6004, 0.6791, 0.2598], ["Zn", 0.3294, 0.6306, 0.844], ["O", 0.0945, 0.548, 0.6315], ["O", 0.0623, 0.9716, 0.4491], ["O", 0.1392, 0.7942, 0.3375], ["Zn", 0.7877, 0.2938, 0.2301], ["O", 0.3432, 0.1511, 0.2235], ["O", 0.6852, 0.8826, 0.8346], ["O", 0.9595, 0.0696, 0.6439], ["O", 0.8785, 0.3129, 0.3402], ["Ho", 0.4917, 0.3418, 0.7361], ["O", 0.1773, 0.5871, 0.2943], ["O", 0.235, 0.8479, 0.4663], ["Ho", 0.4605, 0.4348, 0.3896], ["Zn", 0.8027, 0.544, 0.2436], ["O", 0.668, 0.3458, 0.2662], ["O", 0.1584, 0.0724, 0.5627], ["O", 0.5059, 0.8002, 0.2589], ["O", 0.1547, 0.5888, 0.4227], ["Zn", 0.4146, 0.0735, 0.8047], ["O", 0.8568, 0.3828, 0.7013], ["O", 0.3905, 0.5404, 0.6627], ["Ho", 0.2166, 0.454, 0.4611], ["O", 0.2624, 0.2321, 0.7203], ["Ho", 0.0239, 0.7548, 0.7969], ["O", 0.1871, 0.8561, 0.2351], ["O", 0.6192, 0.1798, 0.3914], ["O", 0.4988, 0.8271, 0.4725], ["O", 0.634, 0.6474, 0.5849], ["O", 0.044, 0.1377, 0.8172], ["O", 0.2151, 0.9797, 0.7902], ["Zn", 0.7833, 0.6862, 0.6752], ["Zn", 0.7211, 0.3494, 0.3409], ["Ho", 0.2671, 0.2839, 0.2479], ["Zn", 0.8792, 0.9715, 0.3784], ["O", 0.849, 0.6803, 0.7452], ["O", 0.6489, 0.0302, 0.6601], ["O", 0.6692, 0.3545, 0.7751], ["Ho", 0.1327, 0.7452, 0.65], ["O", 0.7037, 0.7168, 0.4504], ["Ho", 0.5433, 0.6783, 0.513], ["O", 0.9418, 0.7679, 0.6319], ["Zn", 0.7554, 0.1324, 0.3784], ["O", 0.0885, 0.3413, 0.7097], ["O", 0.881, 0.5909, 0.3111], ["Zn", 0.4512, 0.002, 0.6686], ["Zn", 0.1157, 0.8988, 0.5388], ["O", 0.5187, 0.5258, 0.7781], ["Zn", 0.7898, 0.4955, 0.7265], ["Ho", 0.9429, 0.1694, 0.2958], ["O", 0.9076, 0.8354, 0.3535], ["O", 0.3314, 0.3255, 0.3235], ["Zn", 0.4492, 0.0418, 0.3617], ["O", 0.4986, 0.7604, 0.7473], ["O", 0.3028, 0.0743, 0.3766], ["O", 0.7585, 0.9967, 0.4232], ["O", 0.816, 0.9359, 0.5302], ["Zn", 0.2592, 0.0589, 0.7222], ["O", 0.4854, 0.0327, 0.2875], ["O", 0.0909, 0.3286, 0.2337], ["O", 0.9136, 0.4754, 0.2126], ["Ho", 0.0061, 0.8366, 0.2811], ["O", 0.6629, 0.4481, 0.385], ["Zn", 0.8171, 0.7207, 0.5735], ["Zn", 0.3026, 0.7452, 0.7516], ["O", 0.3465, 0.8113, 0.6783], ["O", 0.3565, 0.4917, 0.5265], ["Ho", 0.0272, 0.5641, 0.3549], ["Ho", 0.8362, 0.0964, 0.8337], ["Ho", 0.4043, 0.9132, 0.5312], ["Ho", 0.2555, 0.5494, 0.587], ["Zn", 0.2091, 0.1498, 0.8134], ["Ho", 0.5787, 0.7887, 0.3933], ["O", 0.9363, 0.7466, 0.5199], ["O", 0.7126, 0.8015, 0.6916], ["Zn", 0.072, 0.4981, 0.2398], ["Zn", 0.7709, 0.6379, 0.3548], ["O", 0.4063, 0.1311, 0.4975], ["O", 0.4592, 0.4781, 0.2266], ["O", 0.3918, 0.5258, 0.8778], ["O", 0.1401, 0.3275, 0.6025], ["Zn", 0.7984, 0.9951, 0.6819], ["Zn", 0.8763, 0.8549, 0.4768], ["Zn", 0.0407, 0.9648, 0.6398], ["Ho", 0.3189, 0.8048, 0.2903], ["O", 0.5698, 0.4221, 0.4835], ["Zn", 0.3301, 0.1164, 0.607], ["O", 0.4278, 0.8525, 0.367], ["O", 0.4676, 0.1322, 0.7194], ["Zn", 0.2363, 0.3209, 0.6616], ["O", 0.8359, 0.419, 0.4872], ["Zn", 0.5256, 0.4892, 0.6258], ["O", 0.2821, 0.298, 0.4441], ["O", 0.4657, 0.0615, 0.5988], ["Ho", 0.6907, 0.7432, 0.7771], ["O", 0.108, 0.686, 0.7352], ["Zn", 0.5031, 0.1891, 0.2575], ["Ho", 0.7764, 0.377, 0.8472], ["Ho", 0.9931, 0.1297, 0.5609], ["O", 0.3976, 0.2436, 0.819], ["O", 0.3373, 0.7941, 0.8265], ["O", 0.7838, 0.2079, 0.8935], ["Ho", 0.6248, 0.2579, 0.4697], ["O", 0.9607, 0.5558, 0.8264], ["Zn", 0.7479, 0.5599, 0.4524], ["O", 0.8254, 0.0761, 0.7477], ["O", 0.0852, 0.0777, 0.2766], ["O", 0.244, 0.5399, 0.7816], ["O", 0.5984, 0.6402, 0.3397], ["O", 0.7541, 0.9938, 0.3255], ["H", 0.485, 0.4751, 0.1918], ["H", 0.0435, 0.2848, 0.2024], ["H", 0.1863, 0.8419, 0.1988], ["H", 0.2842, 0.0536, 0.226], ["H", 0.7212, 0.1575, 0.9202], ["H", 0.4207, 0.554, 0.9124], ["H", 0.8604, 0.8345, 0.864], ["H", 0.6783, 0.5347, 0.9003]]}, "structure_after_r2scan": {"lattice_angstrom": [[11.46, 0.0, 0.0], [-5.73, 9.924, 0.0], [0.0, 0.0, 26.204]], "sites_fractional": [["Mo", 0.1207, 0.6713, 0.0554], ["Se", 0.7898, 0.3418, 0.9917], ["Se", 0.7853, 0.3347, 0.1177], ["Mo", 0.2884, 0.0052, 0.0549], ["Se", 0.9542, 0.6715, 0.9919], ["Se", 0.9552, 0.6721, 0.1195], ["Mo", 0.1208, 0.1704, 0.0556], ["Se", 0.7875, 0.8372, 0.9923], ["Se", 0.7891, 0.84, 0.1197], ["Mo", 0.2881, 0.5045, 0.0561], ["Se", 0.9551, 0.1713, 0.9918], ["Se", 0.9541, 0.171, 0.1188], ["Mo", 0.4547, 0.8381, 0.0554], ["Se", 0.1223, 0.505, 0.992], ["Se", 0.1208, 0.5051, 0.119], ["Mo", 0.455, 0.3376, 0.0558], ["Se", 0.1205, 0.0043, 0.9918], ["Se", 0.1219, 0.0043, 0.119], ["Mo", 0.6217, 0.6724, 0.0567], ["Se", 0.2879, 0.3376, 0.9925], ["Se", 0.287, 0.3362, 0.1192], ["Mo", 0.788, 0.0048, 0.0553], ["Se", 0.4552, 0.671, 0.993], ["Se", 0.4542, 0.6725, 0.1198], ["Mo", 0.6213, 0.1707, 0.0535], ["Se", 0.2877, 0.8376, 0.9917], ["Se", 0.2885, 0.8386, 0.1182], ["Mo", 0.7889, 0.5058, 0.056], ["Se", 0.4541, 0.1724, 0.9908], ["Se", 0.4574, 0.1705, 0.1177], ["Mo", 0.9545, 0.8379, 0.0557], ["Se", 0.6213, 0.5064, 0.9932], ["Se", 0.6227, 0.5045, 0.1193], ["Mo", 0.9548, 0.338, 0.0552], ["Se", 0.6208, 0.0021, 0.9914], ["Se", 0.6213, 0.0057, 0.1185], ["Zn", 0.0936, 0.1553, 0.4418], ["Zn", 0.0566, 0.8327, 0.3995], ["Zn", 0.0504, 0.185, 0.7465], ["Ho", 0.5267, 0.7759, 0.6609], ["O", 0.3965, 0.3034, 0.6064], ["O", 0.6322, 0.0901, 0.5176], ["O", 0.662, 0.4644, 0.8787], ["Zn", 0.321, 0.7712, 0.4279], ["Ho", 0.3854, 0.3092, 0.5203], ["O", 0.2177, 0.9721, 0.6579], ["Ho", 0.042, 0.4669, 0.7611], ["Zn", 0.3911, 0.5475, 0.7383], ["O", 0.5942, 0.0729, 0.8079], ["O", 0.8544, 0.7577, 0.838], ["Zn", 0.6376, 0.9944, 0.2691], ["O", 0.4269, 0.5842, 0.4257], ["Zn", 0.2789, 0.0383, 0.4486], ["Zn", 0.7154, 0.994, 0.4939], ["O", 0.0386, 0.1542, 0.3715], ["Zn", 0.2005, 0.1432, 0.3468], ["O", 0.0399, 0.247, 0.4899], ["O", 0.8035, 0.7181, 0.2423], ["Zn", 0.5436, 0.8831, 0.8113], ["Ho", 0.0438, 0.6264, 0.4901], ["O", 0.1223, 0.5057, 0.5244], ["Ho", 0.981, 0.3383, 0.6453], ["Zn", 0.9377, 0.3331, 0.5182], ["Ho", 0.7087, 0.1807, 0.7388], ["Zn", 0.4946, 0.4272, 0.845], ["O", 0.4565, 0.7569, 0.5778], ["O", 0.879, 0.2866, 0.7981], ["O", 0.6462, 0.4837, 0.6811], ["O", 0.2031, 0.7891, 0.5689], ["O", 0.9388, 0.6404, 0.4201], ["O", 0.8639, 0.2171, 0.5795], ["O", 0.7965, 0.1405, 0.236], ["Zn", 0.6702, 0.1116, 0.5927], ["Ho", 0.6015, 0.6829, 0.2616], ["Zn", 0.3433, 0.6261, 0.8418], ["O", 0.1028, 0.545, 0.6341], ["O", 0.0689, 0.9722, 0.4492], ["O", 0.1484, 0.8027, 0.3412], ["Zn", 0.7952, 0.2989, 0.2329], ["O", 0.3499, 0.1629, 0.2258], ["O", 0.7036, 0.8827, 0.8319], ["O", 0.9726, 0.0666, 0.6449], ["O", 0.8886, 0.3218, 0.3399], ["Ho", 0.4983, 0.335, 0.7374], ["O", 0.184, 0.5963, 0.2954], ["O", 0.2376, 0.8519, 0.4702], ["Ho", 0.4641, 0.4336, 0.3914], ["Zn", 0.8098, 0.55, 0.2441], ["O", 0.6765, 0.3521, 0.2677], ["O", 0.1579, 0.059, 0.5642], ["O", 0.5093, 0.8055, 0.2598], ["O", 0.1603, 0.591, 0.4244], ["Zn", 0.4256, 0.0682, 0.8025], ["O", 0.8638, 0.378, 0.7013], ["O", 0.399, 0.541, 0.6618], ["Ho", 0.2233, 0.4557, 0.4629], ["O", 0.2699, 0.2285, 0.7205], ["Ho", 0.0236, 0.7472, 0.7968], ["O", 0.1974, 0.867, 0.2394], ["O", 0.63, 0.1866, 0.3943], ["O", 0.4972, 0.8224, 0.4741], ["O", 0.6415, 0.6349, 0.5821], ["O", 0.0535, 0.1308, 0.8162], ["O", 0.2212, 0.972, 0.7911], ["Zn", 0.7891, 0.681, 0.6745], ["Zn", 0.7277, 0.3505, 0.3433], ["Ho", 0.27, 0.2915, 0.251], ["Zn", 0.8797, 0.9715, 0.3785], ["O", 0.8535, 0.6767, 0.7448], ["O", 0.6538, 0.0244, 0.6621], ["O", 0.6767, 0.3486, 0.7749], ["Ho", 0.1394, 0.7417, 0.6513], ["O", 0.7079, 0.7187, 0.452], ["Ho", 0.5489, 0.679, 0.5152], ["O", 0.9481, 0.758, 0.6316], ["Zn", 0.7599, 0.1327, 0.3792], ["O", 0.098, 0.3401, 0.7095], ["O", 0.9006, 0.6087, 0.309], ["Zn", 0.4545, 0.9973, 0.6698], ["Zn", 0.1301, 0.8924, 0.5362], ["O", 0.5258, 0.5198, 0.7775], ["Zn", 0.7954, 0.4906, 0.726], ["Ho", 0.9507, 0.1773, 0.2977], ["O", 0.9119, 0.837, 0.3547], ["O", 0.3325, 0.3332, 0.3258], ["Zn", 0.4581, 0.0481, 0.3642], ["O", 0.508, 0.7538, 0.748], ["O", 0.3222, 0.0958, 0.379], ["O", 0.7565, 0.9923, 0.4233], ["O", 0.8245, 0.9389, 0.5313], ["Zn", 0.2613, 0.0519, 0.7229], ["O", 0.4941, 0.0405, 0.2898], ["O", 0.096, 0.3359, 0.2354], ["O", 0.918, 0.4789, 0.2106], ["Ho", 0.0123, 0.8378, 0.2838], ["O", 0.6696, 0.4578, 0.3807], ["Zn", 0.8249, 0.7078, 0.5728], ["Zn", 0.3074, 0.7425, 0.7529], ["O", 0.3522, 0.8055, 0.6801], ["O", 0.3634, 0.4937, 0.527], ["Ho", 0.036, 0.572, 0.3565], ["Ho", 0.8497, 0.0964, 0.8307], ["Ho", 0.4105, 0.9071, 0.5343], ["Ho", 0.2625, 0.5497, 0.5885], ["Zn", 0.219, 0.1422, 0.8155], ["Ho", 0.5778, 0.7848, 0.3968], ["O", 0.9456, 0.7443, 0.5188], ["O", 0.7184, 0.7967, 0.6909], ["Zn", 0.0743, 0.5067, 0.242], ["Zn", 0.7737, 0.6414, 0.3509], ["O", 0.4135, 0.135, 0.5001], ["O", 0.4617, 0.4834, 0.2275], ["O", 0.4043, 0.5216, 0.8771], ["O", 0.1478, 0.327, 0.6022], ["Zn", 0.8088, 0.991, 0.6819], ["Zn", 0.883, 0.8554, 0.479], ["Zn", 0.0496, 0.9572, 0.6358], ["Ho", 0.3271, 0.8133, 0.2937], ["O", 0.5742, 0.4184, 0.4795], ["Zn", 0.3361, 0.1124, 0.6055], ["O", 0.4329, 0.857, 0.3695], ["O", 0.4738, 0.1265, 0.7217], ["Zn", 0.2442, 0.316, 0.6606], ["O", 0.8424, 0.4151, 0.4898], ["Zn", 0.5301, 0.4848, 0.6268], ["O", 0.287, 0.3, 0.4452], ["O", 0.4717, 0.0562, 0.5998], ["Ho", 0.6951, 0.735, 0.7753], ["O", 0.1119, 0.683, 0.7362], ["Zn", 0.5078, 0.1964, 0.2607], ["Ho", 0.7847, 0.3712, 0.8458], ["Ho", 0.0027, 0.1281, 0.5627], ["O", 0.4084, 0.2394, 0.8197], ["O", 0.3527, 0.792, 0.8269], ["O", 0.7932, 0.2027, 0.8928], ["Ho", 0.6313, 0.2555, 0.4731], ["O", 0.9659, 0.5504, 0.8253], ["Zn", 0.7502, 0.5631, 0.4493], ["O", 0.8389, 0.08, 0.7462], ["O", 0.0939, 0.087, 0.2782], ["O", 0.2501, 0.5372, 0.7806], ["O", 0.6003, 0.6464, 0.3404], ["O", 0.7639, 0.0047, 0.3254], ["H", 0.5041, 0.4699, 0.1979], ["H", 0.0434, 0.2892, 0.2054], ["H", 0.2018, 0.8556, 0.2031], ["H", 0.289, 0.0657, 0.2294], ["H", 0.7101, 0.1391, 0.9093], ["H", 0.4434, 0.5595, 0.9098], ["H", 0.845, 0.8149, 0.8625], ["H", 0.7192, 0.5617, 0.8803]]}, "definitions": "The barrier for holes is the channel's valence edge less the insulator's, and that for electrons is the insulator's conduction edge less the channel's. By our own rule, the glass's valence edge passes over one filled level for every 20 anions, which in oxides usually puts it 0.2 to 0.7 eV under the highest, and with nitrogen can put it further. Its conduction edge passes over up to as many empty levels that are spread over fewer than ten atoms.", "run_times": ["r²SCAN and HSE06 on the channel in our DFT code, 2 runs (3 to 12 atoms): 10 to 58 s each on 16 vCPUs (AMD EPYC).", "melt, quench and vibrations of the glass with PET-MAD, 6 runs (121 atoms): 2,553 to 4,402 s each on 4 vCPUs (AMD EPYC).", "r²SCAN relaxation of the glass in our DFT code, 6 runs (121 atoms): 184 to 1,174 s each on 16 vCPUs (AMD EPYC, Intel Xeon).", "levels of the glass in our DFT code, once with HSE06 and twice with dielectric-dependent PBE0, 6 runs (121 atoms): 358 to 782 s each on 16 vCPUs (AMD EPYC, Intel Xeon).", "melt and quench of the film with PET-MAD, 16 runs (155 atoms): 1,091 to 3,408 s each on 4 vCPUs (AMD EPYC, Intel Xeon).", "relaxation of the sheet on the film with PET-MAD and D3, 16 runs (191 atoms): 357 to 1,257 s each on 4 vCPUs (AMD EPYC).", "r²SCAN+rVV10 relaxation of the stack in our DFT code, 15 runs (191 atoms): 108 to 207 s each on 16 vCPUs (AMD EPYC, Intel Xeon).", "r²SCAN+rVV10 relaxation of the stack in our DFT code, with no result as it stopped with an error, 2 runs: 289 to 311 s each on 16 vCPUs (AMD EPYC)."]}